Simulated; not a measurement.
{"formula": "Y5Bi4S", "space_group": "I4/m", "property": "plasma frequency and Fermi velocity", "method": {"name": "r²SCAN+rVV10", "program": "The DFT code and BoltzTraP2 26.3.1", "known_error": "In our tests on 28 metals, its plasma frequencies missed the measured ones by 13% in the median and were mostly too high, most of all in the magnets Fe and FeSn, at 1.7 and 2.6 times the measured."}, "notes": ["BoltzTraP2 interpolated the bands from 282 irreducible k-points. The sums over the Fermi surface are at 300 K, without spin–orbit coupling. The plasma frequency is Drude's, unscreened. All electrons are taken to have one mean free path λ, which isn't calculated. Correlations that make electrons heavier are left out."], "structure": {"cell": {"a": 9.703, "c": 6.187}, "sites": [["Y", "2a", 0, 0, 0], ["Y", "8h", 0.2165, 0.4017, 0], ["Bi", "8h", 0.0937, 0.6975, 0], ["S", "2b", 0, 0, 0.5]], "relaxed_in": "r²SCAN+rVV10", "starting_structure": "a calculated one from the Alexandria database"}, "values": {"plasma_frequency_eV": 2.97, "rms_fermi_velocity_1e5_m_per_s": 6.48, "resistivity_times_mean_free_path_1e-16_ohm_m2": 36.6, "lowest_plasma_frequency_eV": 2.91, "highest_plasma_frequency_eV": 3.08, "resistivity_times_mean_free_path_along_best_axis_1e-16_ohm_m2": 34.3, "resistivity_times_mean_free_path_along_worst_axis_1e-16_ohm_m2": 37.9}, "ground_state": {"method": "r²SCAN+rVV10", "program": "dft", "energy_above_hull_meV_per_atom": 54, "magnetic_order": "none"}, "notes_on_the_results": {"notes": ["The plasma frequency is 2.91 eV in the ab plane and 3.08 along c, with a root mean square of 2.97. On their own k-mesh, these sums have 0.23 states per eV and atom at the Fermi level.", "The resistivity times λ is 37.9 × 10⁻¹⁶ Ω m² in the ab plane and 34.3 along c, with a harmonic mean of 36.6.", "The remaining notes are on the crystal's structure and ground state.", "The crystal's relaxation began in space group I4 with 10 atoms in the primitive cell, and ended within 0.03 Å of the higher symmetry of space group I4/m."]}, "run_times": {"this_property": ["r²SCAN+rVV10 single point with band energies, 5 runs (10 atoms, 160 k-points): from 8 s (bands at 42 k-points) to 38 s (bands at 320 k-points) on 16 vCPUs (AMD EPYC), summing to 1.9 min.", "BoltzTraP2, band interpolation and Boltzmann transport, 3 runs (10 atoms, 7 bands): from 5 s (42 irreducible k-points) to 7 s (282 irreducible k-points) on 4 vCPUs (AMD EPYC), summing to 17 s.", "Together these used 32 vCPU-minutes."]}}